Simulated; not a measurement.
{"formula": "Pb5SnBr12", "space_group": "C2/m", "property": "refractive index and optical absorption", "method": {"name": "r²SCAN with spin–orbit coupling, by independent particles, with the shift that would give HSE06's gap without the coupling, and without excitons, local fields or phonons", "program": "dft", "known_error": "In our tests it missed 15 measured gaps of compounds of Tl, Pb or Bi by 0.4 eV on average, mostly too low, and eight refractive indices were 4% too high."}, "notes": ["Each transition is smeared by 0.1 eV, which limits how well an onset is placed.", "Local fields would lower the index and the absorption most for light polarised perpendicular to its layers. In our tests on four layered semiconductors, that index less the one within the layers was 0.2 to 0.6 too high, so a large birefringence may be half the real one, and a small one many times too small or of the wrong sign.", "In our tests on five halides of Tl or Pb, HSE06's gap with the coupling was 0.4 to 1.0 eV narrower than the measured one.", "The remaining notes are on the crystal's structure and ground state.", "Without spin–orbit coupling, the gap in r²SCAN+rVV10 of a halide of Tl or Pb is typically about 10% too narrow.", "With spin–orbit coupling a gap in r²SCAN+rVV10 is usually too narrow, so it needn't be nearer the real one than the gap without."], "structure": {"cell": {"a": 7.614, "b": 13.187, "c": 12.764, "beta": 101.47}, "sites": [["Pb", "2a", 0, 0, 0], ["Pb", "4g", 0, 0.3332, 0], ["Pb", "4h", 0, 0.1667, 0.5], ["Sn", "2d", 0, 0.5, 0.5], ["Br", "4i", 0.2151, 0, 0.632], ["Br", "4i", 0.378, 0, 0.1333], ["Br", "8j", 0.2084, 0.3356, 0.632], ["Br", "8j", 0.1221, 0.1666, 0.8659]], "relaxed_in": "r²SCAN+rVV10", "starting_structure": "a calculated one from the Alexandria database"}, "values": {"refractive_index_at_long_wavelengths": 2.26, "electronic_permittivity": 5.13, "refractive_index_at_589_nm": 2.42, "refractive_index_at_589_nm_by_polarisation": {"perpendicular to the ab plane": 2.34, "along a": 2.46, "along b": 2.46}, "birefringence_at_long_wavelengths": 0.099, "birefringence_at_589_nm": 0.122, "abbe_number": null, "onset_of_direct_absorption_at_1_per_μm_eV": 2.9, "onset_above_band_gap_eV": 0.5, "onset_of_direct_absorption_at_10_per_μm_eV": 3.54, "direct_absorption_at_589_nm_per_μm": 0, "efficiency_of_an_ideal_solar_cell_0.5_μm_thick_by_direct_absorption_percent": 7.1}, "ground_state": {"method": "r²SCAN+rVV10", "program": "dft", "energy_above_hull_meV_per_atom": 42, "magnetic_order": "none"}, "notes_on_the_results": {"notes": ["Every transition is moved up by 0.44 eV, which without the coupling would make the least direct gap 2.88 eV, as in HSE06. The coupling narrows r²SCAN's least direct gap by 0.47 eV, to 1.96 eV, which the shift makes 2.40 eV. It narrows r²SCAN's band gap by 0.47 eV, and the same change turns the 2.88 eV in HSE06 into 2.40 eV. The calculated cell is nearly 3 copies of a smaller one, whose bands it folds together, so the least direct gap here may be an indirect gap of that smaller cell.", "Direct absorption that is under 1 per μm, but can still matter in a thick piece, begins at the least direct gap of 2.40 eV.", "The polarisations' onsets lie close together: their spread, from where one reaches 1 per μm to where all do, is 0.01 eV.", "Up to 9 eV, the mean ε₂, smoothed by 0.1 eV, has peaks of 7.5 at 4.9 eV and 7.8 at 6.3 eV.", "The mean index rises by 0.1429 from 656 to 486 nm, for an Abbe number of 9.9, which doesn't count, since the crystal absorbs at or near those wavelengths.", "Sunlight (AM1.5G) offers 7.5 mA/cm² above the band gap of 2.40 eV, of which a film 500 nm thick on a mirror, with no reflection at its front, absorbs 3.7. With only the radiative loss of a perfect absorber with that gap, a film's efficiency would be 7.1%.", "Without the coupling, by the same functional and shift, absorption would reach 1 per μm at 3.46 eV, which is 0.58 eV above its band gap of 2.88 eV; the spread between polarisations would be 0.44 eV; the index at 589 nm would be 2.32; the Abbe number would be 14.2; a film's efficiency would be 2.3%."]}, "run_times": {"this_property": ["r²SCAN single point (18 atoms, 18 k-points): 18 s on 4 vCPUs (Intel Xeon).", "r²SCAN single point (18 atoms, 63 k-points): 9 s on 16 vCPUs (Intel Xeon).", "r²SCAN single point with band energies (18 atoms, 18 k-points, bands at 51 k-points): 9 s on 16 vCPUs (AMD EPYC).", "r²SCAN single point with band energies (18 atoms, 18 k-points, bands at 5 k-points): 22 s on 4 vCPUs (Intel Xeon).", "HSE06 single point with band energies (18 atoms, 18 k-points, bands at 4 k-points): 40 s on 32 vCPUs (Intel Xeon).", "r²SCAN+SOC single point with band energies (18 atoms, 18 k-points, with a search for the band edges over many further k-points): 13 s on 16 vCPUs (AMD EPYC).", "r²SCAN+SOC single point with independent-particle optics (18 atoms, 45 k-points, 360-point k-mesh for the optics, 382 bands): 9.6 min on 16 vCPUs (AMD EPYC).", "r²SCAN single point with independent-particle optics (18 atoms, 45 k-points, 360-point k-mesh for the optics, 191 bands): 2.4 min on 16 vCPUs (Intel Xeon).", "r²SCAN single point with independent-particle optics (18 atoms, 30 k-points, 191 bands, k·p interpolation between the k-points): 4.7 min on 4 vCPUs (Intel Xeon).", "Together these used 4.0 vCPU-hours."]}}